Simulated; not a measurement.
{"formula": "SnO2", "space_group": "Pbcn", "property": "band gap", "method": {"name": "HSE06, without phonons or spin–orbit coupling, but for the values that name the coupling", "program": "dft", "known_error": "In our tests on 31 oxides and halides of Zn, Cd, Ga, In, Ge, Sn or Sb, HSE06's gap was nearly always narrower than the measured one, by 0.55 eV on average."}, "notes": ["The change that spin–orbit coupling makes to the gap is from HSE06 made self-consistent with it."], "values": {"band_gap_eV": 3.13, "gap_type": "direct", "valence_top_at": "Γ", "conduction_bottom_at": "Γ", "least_direct_gap_eV": 3.13, "band_gap_with_spin_orbit_eV": 3.14, "least_direct_gap_with_spin_orbit_eV": 3.14}, "measured": ["Measured on SnO2 (Pbcn): band gap 3.74 eV (film, optical transmission)."], "structure": {"cell": {"a": 4.731, "b": 5.744, "c": 5.239}, "sites": [["Sn", "4c", 0, 0.165, 0.25], ["O", "8d", 0.2298, 0.1077, 0.5789]], "relaxed_in": "r²SCAN", "starting_structure": "a calculated one from the Open Quantum Materials Database"}, "ground_state": {"method": "r²SCAN", "program": "dft", "energy_above_hull_meV_per_atom": 17, "band_gap_eV": 2.07, "band_gap_with_spin_orbit_eV": 2.08, "magnetic_order": "none"}, "notes_on_the_results": {"notes": ["The remaining notes are on the crystal's structure and ground state.", "The crystal lies 17 meV per atom above another structure of this formula, one from the Materials Project in space group P4_2/mnm."]}, "run_times": {"this_property": ["HSE06 single point with band energies, 2 runs (12 atoms): 16 s (36 k-points, bands at 1 k-point) and 21 s (64 k-points, bands at 2 k-points) on 16 vCPUs (AMD EPYC).", "HSE06+SOC single point with band energies (12 atoms, 36 k-points, bands at 1 k-point): 66 s on 16 vCPUs (AMD EPYC).", "Together these used 27 vCPU-minutes."]}}